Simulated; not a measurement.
{"formula": "GaHfS", "space_group": "P4/nmm", "property": "band gap", "method": {"name": "HSE06, without phonons or spin–orbit coupling", "program": "dft", "known_error": "In our tests HSE06 closed several narrow gaps, of up to 0.3 eV, and an optical one of 0.75 eV. A zero can also be false where the real crystal has a lower symmetry."}, "notes": ["The calculation keeps the crystal's symmetry, so it could miss a gap that needs orbitals or charges to order, or atoms to pair."], "structure": {"origin_choice": 2, "cell": {"a": 3.559, "c": 8.231}, "sites": [["Ga", "2a", 0.75, 0.25, 0], ["Hf", "2c", 0.25, 0.25, 0.2827], ["S", "2c", 0.25, 0.25, 0.617]], "relaxed_in": "r²SCAN", "starting_structure": "a calculated one from the Alexandria database"}, "values": {"band_gap_eV": 0.0}, "ground_state": {"method": "r²SCAN", "program": "dft", "energy_above_hull_meV_per_atom": 30, "band_gap_eV": 0.0, "band_gap_with_spin_orbit_eV": 0.0, "magnetic_order": "none"}, "run_times": {"this_property": ["HSE06 single point with band energies (6 atoms, 128 k-points, bands at 3 k-points): 17 s on 16 vCPUs (AMD EPYC)."]}}